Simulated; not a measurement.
{"material": "HfO2 with Sr on 3.12% of the cation sites and Nb on 6.25% of the cation sites, stress-free", "series": ["Fluorite oxides with 1 Sr on cation sites and 2 Nb on cation sites, in a cell of 32 formula units, stress-free: the host changes", "HfO2 with 1 X on cation sites and 2 Nb on cation sites, in a cell of 32 formula units, stress-free: the element X changes", "HfO2 with n Sr on cation sites and 2n Nb on cation sites, in a cell of 32 formula units, stress-free: the number n changes"], "method": "Plane-wave PAW DFT in our DFT code, with static nuclei, in a neutral periodic cell of 32 formula units, Hf29Nb2SrO64. Structures were searched with the learned potential PET-MAD, which also proposed the steps, and relaxed on r²SCAN+rVV10's forces at the k-point (¼, ¼, ¼). Values in r²SCAN, PBEsol and LDA are each relaxed again in that functional, on its own lattice, and HSE06's are single points on the r²SCAN+rVV10 structures. Energies, gaps and charges are taken on four k-points that include Γ, after a search for lower electronic states, which also tries spin in the main method, and in the others if the gap is narrow. A gap is between the last filled and the first empty level there, a defect's included. The smooth cutoff is centred at 570 eV, or 510 eV in HSE06. The cell's edges are free and its angles held, but for the monoclinic phase's own. The polar phase's long axis is a, its polar and spacer layers alternate along b, and its polar axis is c. Space groups are those of the pure oxides. Each phase was tested for a plateau by relaxing its atoms further, towards 0.001 eV/Å, and then its cell if they moved, and any fall of over 0.5 meV per formula unit was kept. The cations are in one fixed quasi-random arrangement. Coordinations are Hoppe's effective ones, with their weighted bond lengths. The search for the tetragonal phase leans against forms in which Hf and Zr lose their eighth bond, and of two searches for a sevenfold phase, one that keeps it whole is preferred to one that half collapses. Two cells' levels are lined up by the mean electrostatic potential at their O atoms. There is no vibrational, surface or interface energy.", "known_errors": ["The checks against measurements give mean differences, for r²SCAN+rVV10 unless another method is named. Our marks were set beforehand. A value's is in brackets, and changes between compositions or stresses have to be within 50% of their size, with 80% going the right way.", "The polar phase's lattice constants, against measured ones of HfO2 with Ce, Y or Zr and of ZrO2: 0.6% off on 16 values (mark 1%). This met our marks.", "The HSE06 gap, against a film of Hf0.5Zr0.5O2: 6% too high on 1 value (mark 10%). This met our marks.", "The tetragonal phase's energy over the monoclinic's at 0 K, against the heats of that change in hot HfO2 and ZrO2: 28% too high on 2 values (mark 30%); the change is 98% off. This missed our marks.", "Whether the dopants with which one lab found a high remanent polarisation (Y, La, Sr, Ba, Nd, Sm and Er) favour polar over monoclinic HfO2, at 6.25%, more than those with a low one (Al, Ga, In, Mg, Co and Ni): 42 of 42 pairs go the right way. This met our marks. The order within either group wasn't tested.", "Which way HfO2's phases move with more Y, Sr, Ba, Mg or Ce, against experiment: 5 of 6 go the right way. This met our marks. The wrong one is Mg's.", "Other dopants weren't checked, nor the effects of vacancies or strain.", "VASP's r²SCAN+rVV10 differs by 6% on 23 energies (of 36 meV per formula unit on average).", "In undoped crystals, on 33 energies (of 47 meV per formula unit on average), the differences from the RPA are 6% for r²SCAN+rVV10, 33% for r²SCAN, 13% for PBEsol, 35% for LDA and 50% for HSE06.", "A doped cell's stress-free phases are searched twice, the second time harder. So a lower form may remain.", "Another quasi-random arrangement of the dopants changed 84 energies between phases by 24% on average, and 28 meV per formula unit at most."], "doubts": ["Some of these results are doubtful; see the notes after them."], "energy_over_the_polar_phase_meV_per_formula_unit": {"monoclinic (P2₁/c)": {"r²SCAN+rVV10": -37.5, "r²SCAN": -53.9, "PBEsol": -53.9, "LDA": -42.9, "HSE06": -61.8, "methods_agree_on_the_sign": "yes"}, "antipolar orthorhombic (Pbca)": {"r²SCAN+rVV10": -20.1, "r²SCAN": -16.0, "PBEsol": -17.0, "LDA": -19.1, "HSE06": -13.5, "methods_agree_on_the_sign": "yes"}, "tetragonal (P4₂/nmc)": {"r²SCAN+rVV10": 45.2, "r²SCAN": 45.5, "PBEsol": 41.4, "LDA": 38.5, "HSE06": 38.8, "methods_agree_on_the_sign": "yes"}, "non-polar orthorhombic (Pbcn)": {"r²SCAN+rVV10": 59.9, "r²SCAN": 15.9, "PBEsol": 56.7, "HSE06": -7.6, "methods_agree_on_the_sign": "no among these, but there is no value in LDA"}}, "lowest_of_these": {"r²SCAN+rVV10": "monoclinic", "r²SCAN": "monoclinic", "PBEsol": "monoclinic", "LDA": "monoclinic", "HSE06": "monoclinic"}, "r²SCAN+rVV10_over_the_polar_phase_in_two_other_quasi_random_arrangements_searched_once_meV_per_formula_unit": [{"monoclinic": -37.8, "antipolar": -20.2, "tetragonal": 41.9, "Pbcn": 41.2}, {"monoclinic": -40.2, "antipolar": -16.7, "tetragonal": 44.8, "Pbcn": 45.5}], "changes": {"from": "HfO2, stress-free", "the monoclinic (P2₁/c) phase's energy over the polar phase's, in meV per formula unit": {"r²SCAN+rVV10": 6.7, "r²SCAN": 7.8, "PBEsol": 6.9, "LDA": 6.7, "HSE06": 7.5, "methods_agree_on_the_sign": "yes"}, "the antipolar orthorhombic (Pbca) phase's energy over the polar phase's, in meV per formula unit": {"r²SCAN+rVV10": -0.3, "r²SCAN": 0.0, "PBEsol": -0.3, "LDA": -0.5, "HSE06": -0.1, "methods_agree_on_the_sign": "too close to tell"}, "the tetragonal (P4₂/nmc) phase's energy over the polar phase's, in meV per formula unit": {"r²SCAN+rVV10": -36.1, "r²SCAN": -37.2, "PBEsol": -33.9, "LDA": -29.8, "HSE06": -38.4, "methods_agree_on_the_sign": "yes"}, "the non-polar orthorhombic (Pbcn) phase's energy over the polar phase's, in meV per formula unit": {"r²SCAN+rVV10": -6.0, "r²SCAN": -4.5, "PBEsol": -5.9, "HSE06": -3.5, "methods_agree_on_the_sign": "yes among these, but there is no value in LDA"}, "the polar phase's gap, in eV": {"r²SCAN+rVV10": -1.53, "r²SCAN": -1.51, "PBEsol": -1.32, "LDA": -1.31, "HSE06": -1.58, "methods_agree_on_the_sign": "yes"}, "the polar phase's last filled and first empty levels, in eV": {"HSE06": [0.11, -1.48]}}, "phases": {"polar orthorhombic (Pca2₁)": {"search": "PET-MAD relaxed 51 starts, of which 51 kept this phase, and r²SCAN+rVV10 refined 2.", "r²SCAN+rVV10": {"a_b_c_A": [5.242, 5.026, 5.055], "volume_per_cation_site_A3": 33.3, "by_element": {"Nb": {"coordination": 6.6, "bond_A": 2.049, "bader_charge_e": 2.88}, "Hf": {"coordination": 6.7, "bond_A": 2.131, "bader_charge_e": 2.73}, "Sr": {"coordination": 6.9, "bond_A": 2.376, "bader_charge_e": 1.59}, "O": {"coordination": 3.3, "bond_A": 2.125, "bader_charge_e": -1.35}}, "mean_anion_shifts_from_fluorite_A": {"tetragonal_along_a": 0.354, "polar_along_c": 0.289, "antipolar_along_c": 0.287}, "rms_shift_from_the_pure_phase_A": 0.09}, "r²SCAN": {"a_b_c_A": [5.259, 5.039, 5.072]}, "PBEsol": {"a_b_c_A": [5.238, 5.026, 5.053]}, "LDA": {"a_b_c_A": [5.191, 4.986, 5.008]}, "gap_eV": {"r²SCAN+rVV10": 3.45, "r²SCAN": 3.47, "PBEsol": 3.06, "LDA": 3.06, "HSE06": 4.56}}, "monoclinic (P2₁/c)": {"search": "PET-MAD relaxed 51 starts, of which 51 kept this phase, and r²SCAN+rVV10 refined 2.", "r²SCAN+rVV10": {"a_b_c_A": [5.259, 5.097, 5.195], "angles_deg": [90.0, 90.0, 99.1], "volume_per_cation_site_A3": 34.37, "by_element": {"Nb": {"coordination": 6.6, "bond_A": 2.047, "bader_charge_e": 2.88}, "Hf": {"coordination": 6.7, "bond_A": 2.126, "bader_charge_e": 2.72}, "Sr": {"coordination": 6.8, "bond_A": 2.364, "bader_charge_e": 1.58}, "O": {"coordination": 3.4, "bond_A": 2.123, "bader_charge_e": -1.35}}}, "r²SCAN": {"a_b_c_A": [5.299, 5.122, 5.192], "angles_deg": [90.0, 90.0, 99.3]}, "PBEsol": {"a_b_c_A": [5.273, 5.104, 5.186], "angles_deg": [90.0, 90.0, 99.5]}, "LDA": {"a_b_c_A": [5.215, 5.056, 5.151], "angles_deg": [90.0, 90.0, 99.4]}, "gap_eV": {"r²SCAN+rVV10": 3.47, "r²SCAN": 3.44, "PBEsol": 3.04, "LDA": 3.08, "HSE06": 4.57}, "last_filled_and_first_empty_levels'_shifts_from_the_polar_phase_eV": {"HSE06": [-0.02, 0.0]}}, "antipolar orthorhombic (Pbca)": {"search": "PET-MAD relaxed 51 starts, of which 51 kept this phase, and r²SCAN+rVV10 refined 2.", "r²SCAN+rVV10": {"a_b_c_A": [5.227, 5.0, 5.059], "volume_per_cation_site_A3": 33.05, "by_element": {"Nb": {"coordination": 6.6, "bond_A": 2.048, "bader_charge_e": 2.88}, "Hf": {"coordination": 6.8, "bond_A": 2.133, "bader_charge_e": 2.73}, "Sr": {"coordination": 6.9, "bond_A": 2.38, "bader_charge_e": 1.59}, "O": {"coordination": 3.4, "bond_A": 2.127, "bader_charge_e": -1.35}}}, "r²SCAN": {"a_b_c_A": [5.237, 5.015, 5.075]}, "PBEsol": {"a_b_c_A": [5.225, 4.999, 5.057]}, "LDA": {"a_b_c_A": [5.183, 4.957, 5.011]}, "gap_eV": {"r²SCAN+rVV10": 3.46, "r²SCAN": 3.45, "PBEsol": 3.06, "LDA": 3.08, "HSE06": 4.58}, "last_filled_and_first_empty_levels'_shifts_from_the_polar_phase_eV": {"HSE06": [0.01, 0.03]}}, "tetragonal (P4₂/nmc)": {"search": "PET-MAD relaxed 67 starts, of which 67 kept this phase, and r²SCAN+rVV10 refined 11.", "r²SCAN+rVV10": {"a_b_c_A": [5.149, 5.087, 5.081], "volume_per_cation_site_A3": 33.28, "by_element": {"Nb": {"coordination": 5.4, "bond_A": 1.969, "bader_charge_e": 2.87}, "Hf": {"coordination": 6.8, "bond_A": 2.139, "bader_charge_e": 2.74}, "Sr": {"coordination": 7.9, "bond_A": 2.429, "bader_charge_e": 1.59}, "O": {"coordination": 3.3, "bond_A": 2.131, "bader_charge_e": -1.36}}, "rms_shift_from_the_pure_phase_A": 0.32, "share_of_Hf_and_Zr_with_eight_bonds_of_those_that_vacancies_allow": 0.34}, "r²SCAN": {"a_b_c_A": [5.171, 5.097, 5.091]}, "PBEsol": {"a_b_c_A": [5.143, 5.085, 5.079]}, "LDA": {"a_b_c_A": [5.091, 5.044, 5.038]}, "gap_eV": {"r²SCAN+rVV10": 3.73, "r²SCAN": 3.74, "PBEsol": 3.3, "LDA": 3.3, "HSE06": 4.85}, "last_filled_and_first_empty_levels'_shifts_from_the_polar_phase_eV": {"HSE06": [-0.09, 0.2]}}, "non-polar orthorhombic (Pbcn)": {"search": "PET-MAD relaxed 51 starts, of which 51 kept this phase, and r²SCAN+rVV10 refined 4.", "r²SCAN+rVV10": {"a_b_c_A": [5.707, 4.919, 5.201], "volume_per_cation_site_A3": 36.5, "by_element": {"Nb": {"coordination": 5.5, "bond_A": 1.987, "bader_charge_e": 2.9}, "Hf": {"coordination": 5.8, "bond_A": 2.08, "bader_charge_e": 2.73}, "Sr": {"coordination": 6.0, "bond_A": 2.382, "bader_charge_e": 1.6}, "O": {"coordination": 2.8, "bond_A": 2.074, "bader_charge_e": -1.35}}}, "r²SCAN": {"a_b_c_A": [5.754, 4.915, 5.228]}, "PBEsol": {"a_b_c_A": [5.712, 4.919, 5.198]}, "gap_eV": {"r²SCAN+rVV10": 3.98, "r²SCAN": 3.97, "PBEsol": 3.58, "HSE06": 5.09}, "last_filled_and_first_empty_levels'_shifts_from_the_polar_phase_eV": {"HSE06": [-0.28, 0.24]}}}, "r²SCAN+rVV10_structure_of_the_polar_phase": {"cell_A": [[10.483, 0.0, 0.0], [0.0, 10.053, 0.0], [0.0, 0.0, 10.11]], "fractional_positions": {"Nb": "0.0170 0.0078 0.0008; 0.5159 0.5125 0.4969", "Hf": "0.0157 0.0105 0.5000; 0.9827 0.2409 0.2486; 0.9798 0.2439 0.7517; 0.0160 0.5093 0.0000; 0.0162 0.5109 0.5022; 0.9849 0.7390 0.2489; 0.9863 0.7401 0.7485; 0.2357 0.0107 0.2506; 0.2331 0.0075 0.7508; 0.2682 0.2405 0.9995; 0.2645 0.2414 0.5055; 0.2319 0.5070 0.7497; 0.2646 0.7390 0.0034; 0.2649 0.7434 0.4992; 0.5169 0.0061 0.9961; 0.5159 0.0118 0.5002; 0.4858 0.2357 0.2435; 0.4837 0.2430 0.7501; 0.5155 0.5096 0.0001; 0.4848 0.7448 0.2515; 0.4817 0.7411 0.7506; 0.7343 0.0068 0.2503; 0.7330 0.0084 0.7489; 0.7648 0.2420 0.9986; 0.7660 0.2419 0.4989; 0.7348 0.5065 0.2498; 0.7329 0.5107 0.7496; 0.7640 0.7403 0.0034; 0.7682 0.7434 0.4999", "Sr": "0.2402 0.5033 0.2522", "O": "0.1329 0.1399 0.1215; 0.1169 0.1488 0.3754; 0.1322 0.1468 0.6289; 0.1084 0.1376 0.8782; 0.0519 0.4013 0.1679; 0.1789 0.4096 0.4638; 0.0578 0.4163 0.6927; 0.1835 0.4088 0.9315; 0.1183 0.6588 0.1165; 0.1114 0.6554 0.3846; 0.1333 0.6472 0.6280; 0.1177 0.6461 0.8732; 0.0617 0.9170 0.1774; 0.1835 0.9155 0.4328; 0.0654 0.9115 0.6817; 0.1812 0.9143 0.9368; 0.3855 0.0883 0.1233; 0.3689 0.1129 0.3747; 0.3826 0.1042 0.6256; 0.3659 0.1058 0.8731; 0.3237 0.3135 0.1725; 0.4350 0.3530 0.4342; 0.3145 0.3350 0.6884; 0.4365 0.3393 0.9296; 0.3954 0.6209 0.1170; 0.3849 0.6134 0.3894; 0.3856 0.6012 0.6258; 0.3644 0.6040 0.8740; 0.3107 0.8362 0.1883; 0.4304 0.8488 0.4292; 0.3141 0.8383 0.6812; 0.4297 0.8419 0.9266; 0.6332 0.1421 0.1237; 0.6182 0.1467 0.3758; 0.6324 0.1466 0.6251; 0.6175 0.1445 0.8741; 0.5637 0.4116 0.1817; 0.6786 0.4154 0.4368; 0.5621 0.4150 0.6752; 0.6834 0.4110 0.9278; 0.6375 0.6434 0.1270; 0.6177 0.6426 0.3772; 0.6312 0.6451 0.6228; 0.6150 0.6456 0.8752; 0.5693 0.9080 0.1766; 0.6812 0.9094 0.4282; 0.5659 0.9103 0.6803; 0.6854 0.9082 0.9284; 0.8867 0.1017 0.1202; 0.8658 0.1046 0.3743; 0.8813 0.1074 0.6245; 0.8675 0.1014 0.8769; 0.8073 0.3316 0.1836; 0.9291 0.3431 0.4279; 0.8121 0.3402 0.6804; 0.9279 0.3402 0.9284; 0.8792 0.6009 0.1256; 0.8655 0.6075 0.3746; 0.8818 0.6068 0.6259; 0.8655 0.6127 0.8750; 0.8168 0.8389 0.1812; 0.9313 0.8443 0.4315; 0.8170 0.8401 0.6820; 0.9390 0.8488 0.9365"}}, "notes_on_the_results": {"doubts": ["The cell that is listed as tetragonal is so only on average. It has distorted with the cell's own period, and only 34% of the Hf and Zr that could have eight bonds keep them. An undistorted tetragonal phase would lie higher.", "In LDA, the Pbcn phase relaxed to a structure nearer to the polar phase. It ended 0.09 Å rms from the pure polar phase, with 0 atoms over 0.7 Å from its sites, and 3% of the way to another variant of it."]}, "run_times": ["one phase's search with PET-MAD, and its r²SCAN+rVV10 relaxations in our DFT code, 20 runs (96 atoms): 137 to 985 s each on 8 vCPUs (AMD EPYC 9755, Intel Xeon, Intel Xeon 6975P-C).", "tighter r²SCAN+rVV10 relaxations of the phases in our DFT code, 15 runs (96 atoms): 62 to 129 s each on 8 vCPUs (AMD EPYC 9755).", "r²SCAN+rVV10 single points in our DFT code, with a search for lower electronic states and Bader charges (96 atoms): 2,123 s on 8 vCPUs (AMD EPYC 9755).", "the phases, bands and saddle relaxed again in r²SCAN, in our DFT code, with steps from PET-MAD (96 atoms): 2,726 s on 8 vCPUs (AMD EPYC 9755).", "tighter r²SCAN relaxations of the phases in our DFT code (96 atoms): 397 s on 8 vCPUs (AMD EPYC 9755).", "r²SCAN single points in our DFT code, with a search for lower electronic states (96 atoms): 1,279 s on 8 vCPUs (AMD EPYC 9755).", "the phases, bands and saddle relaxed again in PBEsol, in our DFT code, with steps from PET-MAD (96 atoms): 1,876 s on 8 vCPUs (AMD EPYC 9755).", "tighter PBEsol relaxations of the phases in our DFT code (96 atoms): 372 s on 8 vCPUs (AMD EPYC 9755).", "PBEsol single points in our DFT code, with a search for lower electronic states (96 atoms): 249 s on 8 vCPUs (AMD EPYC 9755).", "the phases, bands and saddle relaxed again in LDA, in our DFT code, with steps from PET-MAD (96 atoms): 2,733 s on 8 vCPUs (AMD EPYC 9755).", "tighter LDA relaxations of the phases in our DFT code (96 atoms): 234 s on 8 vCPUs (AMD EPYC 9755).", "LDA single points in our DFT code, with a search for lower electronic states (96 atoms): 260 s on 8 vCPUs (AMD EPYC 9755).", "HSE06 single points in our DFT code, with a search for lower electronic states, 2 runs (96 atoms): 82 to 112 s each on one H100.", "r²SCAN+rVV10 single points in our DFT code, with a search for lower electronic states, 3 runs (96 atoms): 211 to 403 s each on 8 vCPUs (AMD EPYC 9755)."]}